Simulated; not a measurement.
{"material": "Zn₀.₅Cd₀.₅S/Ge on In₀.₆₂₅Ga₀.₃₇₅P(110)", "family": "junctions between semiconductors of different families", "design": {"substrate": "In0.625Ga0.375P", "face": "110", "first": "Zn0.5Cd0.5S", "second": "Ge"}, "junction": "Zn₀.₅Cd₀.₅S/Ge on In₀.₆₂₅Ga₀.₃₇₅P(110)", "substrate": "In0.625Ga0.375P", "face": "110", "method": "VASP. Each layer is strained to the substrate's lattice and relaxed in r²SCAN+rVV10. Its band edges are HSE06's, plus the shift that spin–orbit coupling gives the valence edge in r²SCAN. A superlattice of the two, relaxed in r²SCAN, lines them up. An alloy's conduction edge is the centre of its lowest unfolded valley. Its valence edge comes from the centre of its cell's three top levels, split again by the standard three-band formula, with its parents' calculated splitting under this strain and the cell's own strength of spin–orbit coupling.", "check_against_measurements": {"summary": "Against 14 measured junctions between families, the barrier for holes missed by 0.38 eV on average and by up to 0.75. Ten have germanium or its tin alloy as one side, six of them from one laboratory, and all ten steps came out too large in size. Only two join a III–V to a II–VI, and both came out about 0.2 eV too small. The other two, with silicon and copper chloride, came out 0.6 eV too small, and silicon-rich layers were left out of these rules after that was seen. Ten were measured on (001), where the offset depends on the interface's make-up, and all were calculated on (110). Barriers for electrons missed by 0.34 on average, their changes were no better than predicting none, and the gaps weren't scored.", "properties": {"barrier for holes": {"bar": "missed, with values 0.38 eV off on average against a bar of 0.34, though its error in a change is 0.17 where predicting no change has 0.49", "least_change_taken_as_resolved": "0.65 eV"}}, "failed": {"barrier for electrons": "an error in a change of 0.34 eV, against a bar of 0.17 and 0.33 for predicting no change"}}, "limits": "The atoms are at rest and the interfaces abrupt. Each layer is taken as coherent and uniform, whether or not it could be grown so. This method's gaps are mostly too small, by up to about 0.3 eV in cubic III–V compounds, 0.5 in cubic II–VI ones and 0.9 in ZnO, so it can close a narrow gap that is really open. Real interfaces between families mix and dope each other, which is left out. Against the centre of the top levels in cells of 256 atoms, in r²SCAN without spin–orbit coupling, an alloy's valence edge was mostly within 0.04 eV, but up to 0.12 too low in alloys of very unlike anions, whose highest, partly localised level lay up to 0.18 above it. The small cell also mixes the valleys, so the conduction edge can lie 0.3 eV above the cell's lowest level, and is then uncertain by about 0.1.", "definition": "A barrier is the step in energy that a carrier meets in passing from the first layer into the second, as the mean of the superlattice's two interfaces. For electrons it is the second layer's conduction edge less the first's, and for holes the first layer's valence edge less the second's.", "barriers_eV": {"HSE06": {"electrons": 0.104, "holes": -1.969}, "HSE06 with spin–orbit coupling": {"electrons": 0.104, "holes": -2.026}}, "alignment_as_calculated": "of type II, with electrons in the first layer and holes in the second, whose edges lie 0.40 eV apart (within the method's error of touching), though its smaller barrier is near enough to zero for the method's error to change the type", "first_layer": {"material": "Zn0.5Cd0.5S", "cell": "one special quasirandom structure of 32 atoms", "unstrained_a_by_Vegards_law_A": 5.617, "mean_strain_in_plane_percent": 1.76, "strain_along_growth_axis_percent": -1.7, "mean_tensile_stress_in_plane_GPa": 2.2, "mean_bond_lengths_A": {"Cd–S": 2.543, "Zn–S": 2.361}, "band_gap_eV": {"HSE06": 2.425, "HSE06 with spin–orbit coupling": 2.422}, "HSE06_valleys_above_conduction_edge_eV": {"Γ": [0.0], "L": [1.56, 1.56, 1.76, 1.76], "X": [1.89, 1.89, 1.82], "Δ": [2.01, 2.01, 1.97]}, "splitting_of_top_two_valence_bands_from_its_parents_under_this_strain_eV": 0.138, "small_cells_own_highest_level_above_the_valence_edge_eV": 0.019, "structure_before_relaxing": {"cell_A": [[8.084, 0.0, 0.0], [0.0, 11.432, 0.0], [0.0, 0.0, 7.861]], "symbols": ["Zn", "S", "Zn", "S", "Cd", "S", "Zn", "S", "Zn", "S", "Zn", "S", "Zn", "S", "Cd", "S", "Cd", "S", "Zn", "S", "Cd", "S", "Cd", "S", "Zn", "S", "Cd", "S", "Cd", "S", "Cd", "S"], "positions_A": [[0.0, 0.0, 0.983], [0.0, 1.429, 2.948], [2.021, 2.858, 2.948], [2.021, 4.287, 0.983], [0.0, 0.0, 4.913], [0.0, 1.429, 6.878], [2.021, 2.858, 6.878], [2.021, 4.287, 4.913], [0.0, 5.716, 0.983], [0.0, 7.145, 2.948], [2.021, 8.574, 2.948], [2.021, 10.003, 0.983], [0.0, 5.716, 4.913], [0.0, 7.145, 6.878], [2.021, 8.574, 6.878], [2.021, 10.003, 4.913], [4.042, 0.0, 0.983], [4.042, 1.429, 2.948], [6.063, 2.858, 2.948], [6.063, 4.287, 0.983], [4.042, 0.0, 4.913], [4.042, 1.429, 6.878], [6.063, 2.858, 6.878], [6.063, 4.287, 4.913], [4.042, 5.716, 0.983], [4.042, 7.145, 2.948], [6.063, 8.574, 2.948], [6.063, 10.003, 0.983], [4.042, 5.716, 4.913], [4.042, 7.145, 6.878], [6.063, 8.574, 6.878], [6.063, 10.003, 4.913]]}, "structure_after_relaxing": {"cell_A": [[8.084, 0.0, 0.0], [0.0, 11.432, 0.0], [0.0, 0.0, 7.809]], "symbols": ["Zn", "S", "Zn", "S", "Cd", "S", "Zn", "S", "Zn", "S", "Zn", "S", "Zn", "S", "Cd", "S", "Cd", "S", "Zn", "S", "Cd", "S", "Cd", "S", "Zn", "S", "Cd", "S", "Cd", "S", "Cd", "S"], "positions_A": [[0.035, 0.071, 1.017], [0.0, 1.598, 2.808], [1.986, 2.921, 2.89], [2.019, 4.306, 0.977], [0.044, 0.051, 4.828], [0.137, 1.458, 6.942], [1.987, 2.909, 6.874], [1.887, 4.178, 4.882], [0.035, 5.631, 1.011], [0.132, 7.016, 2.926], [1.985, 8.489, 2.892], [1.883, 10.022, 1.104], [0.036, 5.627, 4.843], [0.002, 6.886, 6.833], [1.979, 8.485, 6.886], [2.019, 9.878, 4.77], [3.994, 0.037, 1.024], [4.044, 1.73, 2.924], [6.099, 2.933, 2.891], [6.062, 4.432, 1.094], [3.992, 0.05, 4.828], [3.919, 1.593, 6.833], [6.11, 2.892, 6.88], [6.186, 4.306, 4.774], [4.004, 5.639, 1.009], [3.92, 7.147, 2.803], [6.109, 8.467, 2.881], [6.187, 10.164, 0.982], [3.996, 5.611, 4.831], [4.046, 7.015, 6.94], [6.112, 8.485, 6.884], [6.058, 10.02, 4.879]]}}, "second_layer": {"material": "Ge", "cell": "four atoms", "unstrained_a_by_Vegards_law_A": 5.65, "mean_strain_in_plane_percent": 1.17, "strain_along_growth_axis_percent": -0.45, "mean_tensile_stress_in_plane_GPa": 1.9, "mean_bond_lengths_A": {"Ge–Ge": 2.462}, "band_gap_eV": {"HSE06": 0.56, "HSE06 with spin–orbit coupling": 0.499}, "HSE06_valleys_above_conduction_edge_eV": {"L": [0.0, 0.0, 0.17, 0.17], "Γ": [0.03], "Δ": [0.39, 0.39, 0.45], "X": [0.59, 0.59, 0.53]}, "r2SCAN_splitting_of_top_two_valence_bands_eV": 0.107, "structure_before_relaxing": {"cell_A": [[4.042, 0.0, 0.0], [0.0, 5.716, 0.0], [0.0, 0.0, 3.967]], "symbols": ["Ge", "Ge", "Ge", "Ge"], "positions_A": [[0.0, 0.0, 0.992], [0.0, 1.429, 2.976], [2.021, 2.858, 2.976], [2.021, 4.287, 0.992]]}, "structure_after_relaxing": {"cell_A": [[4.042, 0.0, 0.0], [0.0, 5.716, 0.0], [0.0, 0.0, 3.977]], "symbols": ["Ge", "Ge", "Ge", "Ge"], "positions_A": [[-0.0, -0.006, 0.994], [0.0, 1.435, 2.983], [2.021, 2.852, 2.983], [2.021, 4.293, 0.994]]}}, "superlattice_before_relaxing": {"cell_A": [[8.084, 0.0, 0.0], [0.0, 11.432, 0.0], [0.0, 0.0, 31.526]], "symbols": ["Zn", "S", "Zn", "S", "Cd", "S", "Zn", "S", "Zn", "S", "Zn", "S", "Zn", "S", "Cd", "S", "Cd", "S", "Zn", "S", "Cd", "S", "Cd", "S", "Zn", "S", "Cd", "S", "Cd", "S", "Cd", "S", "Zn", "S", "Zn", "S", "Cd", "S", "Zn", "S", "Zn", "S", "Zn", "S", "Zn", "S", "Cd", "S", "Cd", "S", "Zn", "S", "Cd", "S", "Cd", "S", "Zn", "S", "Cd", "S", "Cd", "S", "Cd", "S", "Ge", "Ge", "Ge", "Ge", "Ge", "Ge", "Ge", "Ge", "Ge", "Ge", "Ge", "Ge", "Ge", "Ge", "Ge", "Ge", "Ge", "Ge", "Ge", "Ge", "Ge", "Ge", "Ge", "Ge", "Ge", "Ge", "Ge", "Ge", "Ge", "Ge", "Ge", "Ge", "Ge", "Ge", "Ge", "Ge", "Ge", "Ge", "Ge", "Ge", "Ge", "Ge", "Ge", "Ge", "Ge", "Ge", "Ge", "Ge", "Ge", "Ge", "Ge", "Ge", "Ge", "Ge", "Ge", "Ge", "Ge", "Ge", "Ge", "Ge", "Ge", "Ge", "Ge", "Ge"], "positions_A": [[0.035, 0.071, 1.017], [0.0, 1.598, 2.808], [1.986, 2.921, 2.89], [2.019, 4.306, 0.977], [0.044, 0.051, 4.828], [0.137, 1.458, 6.942], [1.987, 2.909, 6.874], [1.887, 4.178, 4.882], [0.035, 5.631, 1.011], [0.132, 7.016, 2.926], [1.985, 8.489, 2.892], [1.883, 10.022, 1.104], [0.036, 5.627, 4.843], [0.002, 6.886, 6.833], [1.979, 8.485, 6.886], [2.019, 9.878, 4.77], [3.994, 0.037, 1.024], [4.044, 1.73, 2.924], [6.099, 2.933, 2.891], [6.062, 4.432, 1.094], [3.992, 0.05, 4.828], [3.919, 1.593, 6.833], [6.11, 2.892, 6.88], [6.186, 4.306, 4.774], [4.004, 5.639, 1.009], [3.92, 7.147, 2.803], [6.109, 8.467, 2.881], [6.187, 10.164, 0.982], [3.996, 5.611, 4.831], [4.046, 7.015, 6.94], [6.112, 8.485, 6.884], [6.058, 10.02, 4.879], [0.035, 0.071, 8.826], [0.0, 1.598, 10.616], [1.986, 2.921, 10.699], [2.019, 4.306, 8.786], [0.044, 0.051, 12.637], [0.137, 1.458, 14.751], [1.987, 2.909, 14.683], [1.887, 4.178, 12.691], [0.035, 5.631, 8.82], [0.132, 7.016, 10.734], [1.985, 8.489, 10.701], [1.883, 10.022, 8.913], [0.036, 5.627, 12.652], [0.002, 6.886, 14.642], [1.979, 8.485, 14.694], [2.019, 9.878, 12.578], [3.994, 0.037, 8.833], [4.044, 1.73, 10.732], [6.099, 2.933, 10.7], [6.062, 4.432, 8.902], [3.992, 0.05, 12.637], [3.919, 1.593, 14.642], [6.11, 2.892, 14.689], [6.186, 4.306, 12.582], [4.004, 5.639, 8.818], [3.92, 7.147, 10.612], [6.109, 8.467, 10.69], [6.187, 10.164, 8.791], [3.996, 5.611, 12.639], [4.046, 7.015, 14.749], [6.112, 8.485, 14.692], [6.058, 10.02, 12.687], [0.0, 11.426, 16.612], [0.0, 1.435, 18.6], [2.021, 2.852, 18.6], [2.021, 4.293, 16.612], [0.0, 11.426, 20.589], [0.0, 1.435, 22.577], [2.021, 2.852, 22.577], [2.021, 4.293, 20.589], [0.0, 11.426, 24.566], [0.0, 1.435, 26.554], [2.021, 2.852, 26.554], [2.021, 4.293, 24.566], [0.0, 11.426, 28.543], [0.0, 1.435, 30.532], [2.021, 2.852, 30.532], [2.021, 4.293, 28.543], [0.0, 5.71, 16.612], [0.0, 7.151, 18.6], [2.021, 8.568, 18.6], [2.021, 10.009, 16.612], [0.0, 5.71, 20.589], [0.0, 7.151, 22.577], [2.021, 8.568, 22.577], [2.021, 10.009, 20.589], [0.0, 5.71, 24.566], [0.0, 7.151, 26.554], [2.021, 8.568, 26.554], [2.021, 10.009, 24.566], [0.0, 5.71, 28.543], [0.0, 7.151, 30.532], [2.021, 8.568, 30.532], [2.021, 10.009, 28.543], [4.042, 11.426, 16.612], [4.042, 1.435, 18.6], [6.063, 2.852, 18.6], [6.063, 4.293, 16.612], [4.042, 11.426, 20.589], [4.042, 1.435, 22.577], [6.063, 2.852, 22.577], [6.063, 4.293, 20.589], [4.042, 11.426, 24.566], [4.042, 1.435, 26.554], [6.063, 2.852, 26.554], [6.063, 4.293, 24.566], [4.042, 11.426, 28.543], [4.042, 1.435, 30.532], [6.063, 2.852, 30.532], [6.063, 4.293, 28.543], [4.042, 5.71, 16.612], [4.042, 7.151, 18.6], [6.063, 8.568, 18.6], [6.063, 10.009, 16.612], [4.042, 5.71, 20.589], [4.042, 7.151, 22.577], [6.063, 8.568, 22.577], [6.063, 10.009, 20.589], [4.042, 5.71, 24.566], [4.042, 7.151, 26.554], [6.063, 8.568, 26.554], [6.063, 10.009, 24.566], [4.042, 5.71, 28.543], [4.042, 7.151, 30.532], [6.063, 8.568, 30.532], [6.063, 10.009, 28.543]]}, "superlattice_after_relaxing": {"cell_A": [[8.084, 0.0, 0.0], [0.0, 11.432, 0.0], [0.0, 0.0, 31.526]], "symbols": ["Zn", "S", "Zn", "S", "Cd", "S", "Zn", "S", "Zn", "S", "Zn", "S", "Zn", "S", "Cd", "S", "Cd", "S", "Zn", "S", "Cd", "S", "Cd", "S", "Zn", "S", "Cd", "S", "Cd", "S", "Cd", "S", "Zn", "S", "Zn", "S", "Cd", "S", "Zn", "S", "Zn", "S", "Zn", "S", "Zn", "S", "Cd", "S", "Cd", "S", "Zn", "S", "Cd", "S", "Cd", "S", "Zn", "S", "Cd", "S", "Cd", "S", "Cd", "S", "Ge", "Ge", "Ge", "Ge", "Ge", "Ge", "Ge", "Ge", "Ge", "Ge", "Ge", "Ge", "Ge", "Ge", "Ge", "Ge", "Ge", "Ge", "Ge", "Ge", "Ge", "Ge", "Ge", "Ge", "Ge", "Ge", "Ge", "Ge", "Ge", "Ge", "Ge", "Ge", "Ge", "Ge", "Ge", "Ge", "Ge", "Ge", "Ge", "Ge", "Ge", "Ge", "Ge", "Ge", "Ge", "Ge", "Ge", "Ge", "Ge", "Ge", "Ge", "Ge", "Ge", "Ge", "Ge", "Ge", "Ge", "Ge", "Ge", "Ge", "Ge", "Ge", "Ge", "Ge"], "positions_A": [[0.027, -0.07, 0.912], [0.002, 1.383, 2.795], [1.986, 2.702, 2.865], [2.02, 4.197, 0.981], [0.04, -0.148, 4.82], [0.133, 1.251, 6.929], [1.988, 2.691, 6.851], [1.885, 3.955, 4.861], [0.026, 5.61, 0.94], [0.133, 6.804, 2.978], [1.987, 8.255, 2.848], [1.898, 9.807, 1.036], [0.038, 5.4, 4.855], [0.0, 6.676, 6.822], [1.977, 8.277, 6.806], [2.016, 9.686, 4.694], [4.0, -0.077, 0.925], [4.043, 1.531, 2.934], [6.1, 2.711, 2.814], [6.067, 4.231, 0.972], [3.991, -0.152, 4.827], [3.919, 1.377, 6.838], [6.106, 2.678, 6.813], [6.187, 4.091, 4.696], [4.018, 5.606, 0.9], [3.92, 6.926, 2.844], [6.108, 8.221, 2.851], [6.179, 9.913, 0.925], [3.992, 5.375, 4.848], [4.046, 6.813, 6.927], [6.113, 8.282, 6.818], [6.058, 9.82, 4.812], [0.034, -0.149, 8.804], [0.002, 1.384, 10.589], [1.988, 2.705, 10.647], [2.022, 4.097, 8.75], [0.038, -0.179, 12.6], [0.112, 1.304, 14.715], [1.992, 2.79, 14.714], [1.896, 3.945, 12.639], [0.033, 5.412, 8.803], [0.134, 6.795, 10.71], [1.986, 8.268, 10.623], [1.885, 9.804, 8.84], [0.043, 5.389, 12.619], [0.003, 6.797, 14.556], [1.98, 8.474, 14.707], [2.017, 9.68, 12.464], [3.995, -0.18, 8.842], [4.044, 1.513, 10.747], [6.1, 2.714, 10.634], [6.058, 4.214, 8.841], [3.993, -0.182, 12.647], [3.918, 1.34, 14.716], [6.077, 2.81, 14.709], [6.187, 4.087, 12.506], [4.005, 5.435, 8.8], [3.919, 6.922, 10.603], [6.11, 8.236, 10.624], [6.187, 9.947, 8.737], [3.998, 5.377, 12.633], [4.041, 6.905, 14.694], [6.108, 8.46, 14.741], [6.058, 9.813, 12.588], [0.016, 11.563, 16.745], [0.003, 1.685, 18.645], [2.021, 3.09, 18.658], [2.022, 4.348, 16.566], [-0.003, 11.635, 20.611], [0.0, 1.654, 22.593], [2.02, 3.074, 22.615], [2.021, 4.526, 20.635], [0.003, 11.643, 24.578], [0.003, 1.643, 26.563], [2.027, 3.058, 26.605], [2.022, 4.503, 24.613], [0.002, 11.653, 28.553], [0.013, 1.52, 30.62], [2.005, 2.971, 30.478], [2.019, 4.538, 28.578], [0.018, 5.774, 16.688], [0.002, 7.395, 18.571], [2.019, 8.808, 18.674], [2.013, 10.149, 16.644], [-0.004, 5.936, 20.574], [0.0, 7.363, 22.582], [2.02, 8.78, 22.642], [2.019, 10.224, 20.664], [0.002, 5.923, 24.575], [0.002, 7.375, 26.554], [2.026, 8.784, 26.617], [2.022, 10.225, 24.624], [-0.0, 5.943, 28.535], [-0.001, 7.196, 30.629], [2.004, 8.627, 30.512], [2.021, 10.23, 28.618], [4.018, 11.563, 16.727], [4.037, 1.678, 18.637], [6.061, 3.084, 18.689], [6.054, 4.433, 16.67], [4.043, 11.633, 20.605], [4.042, 1.657, 22.583], [6.064, 3.072, 22.638], [6.062, 4.517, 20.661], [4.041, 11.642, 24.561], [4.043, 1.634, 26.546], [6.062, 3.055, 26.609], [6.064, 4.506, 24.626], [4.045, 11.652, 28.538], [4.042, 1.608, 30.54], [6.091, 2.969, 30.491], [6.071, 4.527, 28.582], [4.015, 5.784, 16.737], [4.034, 7.394, 18.608], [6.059, 8.816, 18.642], [6.064, 10.192, 16.622], [4.045, 5.937, 20.6], [4.042, 7.367, 22.597], [6.065, 8.779, 22.632], [6.063, 10.213, 20.65], [4.042, 5.921, 24.581], [4.044, 7.363, 26.562], [6.062, 8.785, 26.594], [6.064, 10.23, 24.608], [4.048, 5.949, 28.557], [4.05, 7.235, 30.638], [6.087, 8.641, 30.479], [6.068, 10.228, 28.587]]}, "run_times": ["r²SCAN+rVV10 relaxation of a strained layer in VASP, 2 runs (4 to 32 atoms): 152 to 2,090 s each on 16 vCPUs (AMD EPYC).", "r²SCAN and HSE06 levels of a strained layer in VASP, 2 runs (4 to 32 atoms): 334 to 1,757 s each on 16 vCPUs (AMD EPYC, Intel Xeon).", "r²SCAN levels of a strained layer, without and with spin–orbit coupling, in VASP, 2 runs (4 to 32 atoms): 48 to 783 s each on 16 vCPUs (AMD EPYC).", "r²SCAN relaxation of the superlattice in VASP (128 atoms): 4,237 s on 60 vCPUs (AMD EPYC)."]}